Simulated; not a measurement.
{"formula": "As2Te3O11", "space_group": "P-1", "property": "surface energy and band edges", "of": {"face": "(0 1 -1)", "termination": "Te3O8, with 3 O at 0.34 Å beneath it as cut"}, "method": {"name": "r²SCAN+rVV10 on a slab, with HSE06 for the band edges that are marked so", "program": "dft", "known_error": "In our tests on ten faces, ionisation energies were on average 0.4 eV off in HSE06 and 0.8 in r²SCAN, and up to 1.1 and 1.7 too low (MgO), and seven faces' affinities 0.3 and 0.4 eV off on average, and up to 0.9 and 1.2; the surface energy is untested."}, "notes": ["Layers, chains or molecules can stay where the learned potential left them, with forces under the limit, so the outer atoms' moves are unsure.", "The cut breaks no bond between nearest neighbours.", "The slab is bare and stoichiometric. A learned potential (PET-OMat) chose its cut and starting positions, from which r²SCAN+rVV10 relaxed it, with its middle held. A reconstruction may have been missed.", "The values leave out spin–orbit coupling.", "The remaining notes are on the crystal's structure and ground state.", "The gap in r²SCAN+rVV10 is typically 20 to 30% too narrow, by our tests."], "structure": {"cell": {"a": 6.539, "b": 7.63, "c": 10.301, "alpha": 68.09, "beta": 82.15, "gamma": 77}, "sites": [["As", "2i", 0.1869, 0.096, 0.1122], ["As", "2i", 0.3082, 0.3871, 0.3912], ["Te", "2i", 0.1843, 0.7559, 0.5182], ["Te", "2i", 0.2721, 0.6022, 0.8474], ["Te", "2i", 0.2888, 0.0445, 0.7941], ["O", "2i", 0.0308, 0.9323, 0.1516], ["O", "2i", 0.0543, 0.3113, 0.1167], ["O", "2i", 0.153, 0.2222, 0.4419], ["O", "2i", 0.1684, 0.5978, 0.4031], ["O", "2i", 0.2059, 0.5322, 0.6834], ["O", "2i", 0.2416, 0.8473, 0.6893], ["O", "2i", 0.2996, 0.1491, 0.9454], ["O", "2i", 0.3298, 0.7923, 0.9303], ["O", "2i", 0.3756, 0.9963, 0.2284], ["O", "2i", 0.4086, 0.4332, 0.2249], ["O", "2i", 0.4952, 0.2972, 0.5115]], "relaxed_in": "r²SCAN+rVV10", "starting_structure": "a calculated one from the Materials Project", "slab": {"atoms": 160, "thickness_A": 24.3, "surface_cell": {"a": 6.54, "b": 15.0, "gamma": 76.8}}}, "values": {"surface_energy_J_per_m2": 0.19, "cleavage_energy_meV_per_A2": 23.7, "ionisation_energy_eV": 6.85, "electron_affinity_eV": 3.08, "ionisation_energy_hse06_eV": 7.37, "electron_affinity_hse06_eV": 2.73, "gap_at_face_eV": 3.77, "tensile_surface_stress_averaged_over_directions_N_per_m": 0.1, "outer_atoms_move_out_from_slab_middle_A": {"O": 0.02, "Te": -0.01}}, "ground_state": {"method": "r²SCAN+rVV10", "program": "dft", "energy_above_hull_meV_per_atom": 0, "magnetic_order": "none"}, "run_times": {"this_property": ["The learned potential PET-OMat, first guess at the structure, which DFT may not use (32 atoms): 17 s on 4 vCPUs (AMD EPYC).", "The learned potential PET-OMat, screening and relaxations of candidate slabs, 2 runs (at most 128 atoms): 3.7 min (1 face) and 13 min (13 faces) on 16 vCPUs.", "r²SCAN+rVV10 relaxation in a fixed cell, 6 runs (6 k-points, cell with vacuum): from 42 s (64 atoms, 10 steps) to 1.9 min (160 atoms, 5 steps) on 16 vCPUs (AMD EPYC), summing to 7.1 min.", "r²SCAN+rVV10 single point, 11 runs: from 11 s (32 atoms, 40 k-points) to 1.8 min (160 atoms, 8 k-points, cell with vacuum) on 16 vCPUs (AMD EPYC), summing to 6.0 min.", "r²SCAN+rVV10 single point with band energies, 5 runs: from 6 s (32 atoms, 18 k-points, bands at 1 k-point) to 3.5 min (160 atoms, 8 k-points, bands at 17 k-points, cell with vacuum) on 16 vCPUs, summing to 6.8 min.", "HSE06 single point with band energies (32 atoms, 18 k-points, bands at 3 k-points): 96 s on 16 vCPUs (AMD EPYC).", "HSE06 single point, 3 runs (cell with vacuum): from 70 s (64 atoms, 4 k-points) to 96 s (96 atoms, 2 k-points) on 16 vCPUs (AMD EPYC), summing to 4.2 min.", "Together these used 11 vCPU-hours.", "These runs were for 3 cuts of its faces together."]}}